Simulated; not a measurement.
{"formula": "PbGa2O4", "space_group": "Ama2", "property": "band gap under pressure", "method": {"name": "r²SCAN, from cells of slightly less and more volume with the shape and atoms relaxed, at 0 K", "program": "dft", "known_error": "In our tests of r²SCAN on nine mostly stiff crystals without moments, the gap's dE/d ln V was on average 1.0 eV from the measured one and its dE/dP 7 meV per GPa, though a soft crystal's error per GPa can be many times that."}, "notes": ["The slopes leave out spin–orbit coupling, which can change them.", "The remaining notes are on the crystal's structure and ground state.", "The gap in r²SCAN is typically 20 to 30% too narrow, by our tests.", "With spin–orbit coupling a gap in r²SCAN is usually too narrow, so it needn't be nearer the real one than the gap without."], "values": {"gap_slope_with_pressure_meV_per_GPa": -32.8, "gap_slope_with_log_volume_eV": 2.18, "least_direct_gap_slope_with_log_volume_eV": 2.01, "hydrostatic_bulk_modulus_GPa": 66.4}, "structure": {"cell": {"a": 8.587, "b": 9.433, "c": 5.236}, "sites": [["Pb", "4b", 0.25, 0.028, 0], ["Ga", "8c", 0.0524, 0.1726, 0.4635], ["O", "4a", 0, 0, 0.3268], ["O", "4b", 0.25, 0.1898, 0.3223], ["O", "8c", 0.0608, 0.1839, 0.8125]], "relaxed_in": "r²SCAN", "starting_structure": "a measured one from the Crystallography Open Database"}, "ground_state": {"method": "r²SCAN", "program": "dft", "energy_above_hull_meV_per_atom": 1, "band_gap_eV": 4.0, "band_gap_with_spin_orbit_eV": 3.79, "magnetic_order": "none"}, "notes_on_the_results": {"notes": ["With 2% less and more volume (steps of 0.02 in ln V), and the shape and atoms relaxed, the pressure changes by +1.40 and −1.26 GPa, which is a bulk modulus of 66.4 GPa. Each 1% of volume changes a by 0.36%, b by 0.38% and c by 0.25%.", "The r²SCAN gap changes by −47 meV when squeezed and by +40 meV when stretched, so dE/d ln V is 2.18 eV and dE/dP is −32.8 meV per GPa.", "The least direct gap changes by −43 meV when squeezed and by +38 meV when stretched, so its dE/d ln V is 2.01 eV and its dE/dP is −30.3 meV per GPa."]}, "run_times": {"this_property": ["r²SCAN relaxation in a fixed cell, 8 runs (14 atoms, 180 k-points): from 10 s (1 step) to 25 s (5 steps) on 16 vCPUs, summing to 2.6 min.", "r²SCAN single point with band energies, 3 runs (14 atoms, 48 k-points): from 21 s (bands at 43 k-points) to 24 s (bands at 42 k-points) on 4 vCPUs (AMD EPYC), summing to 69 s.", "Together these used 46 vCPU-minutes."]}}